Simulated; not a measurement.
{"formula": "TlSe", "space_group": "I4/mcm", "property": "the band gap in LAK, TASK, mTASK or HLE17, semilocal stand-ins for a hybrid", "method": {"name": "a meta-GGA made for gaps, starting from the crystal as relaxed in r²SCAN+rVV10", "program": "VASP 6.6.1", "settings": {"functional": "LAK"}, "run_in": "LAK", "in_general": "Each meta-GGA is self-consistent on the ground state's structure and magnetic order, without spin–orbit coupling. In our tests against measured gaps, mean errors for s–p semiconductors and wide-gap insulators were: TASK +0.1 and −0.5 eV, mTASK +0.4 and +0.5, LAK −0.2 and −2.4, HLE17 −0.3 and −1.7, and r²SCAN −0.6 and −2.5. All were low for oxides with empty d shells, and TASK averaged −0.7 in oxides and fluorides. VASP gives the levels, and our own scripts find the band edges. Any check in GPAW calls Libxc through a wrapper of our own for LAK and HLE17, and makes some of its PAW files afresh."}, "values": {"band_gap_in_LAK_in_eV": 0.41, "excess_of_the_least_direct_gap_over_the_band_gap_in_LAK_in_eV": 0.7}, "structure": {"cell": {"a": 8.023, "c": 7.027}, "sites": [["Tl", "4a", 0, 0, 0.25], ["Tl", "4b", 0, 0.5, 0.25], ["Se", "8h", 0.1802, 0.6802, 0]], "relaxed_in": "r²SCAN+rVV10", "starting_structure": "a measured one from the Crystallography Open Database"}, "notes_on_the_results": {"notes": ["Band gap in LAK, by VASP, on the structure that r²SCAN+rVV10 gave: 0.41 eV, indirect, from the zone-boundary point k = (1, 0, 0) to a point near k = (0.5, 0.5, 0.26). The least direct gap is 1.11 eV, at a point near k = (0, 0, 0.85). Here k is in the reciprocal axes of the conventional cell.", "Band gap in r²SCAN+rVV10 itself, by our DFT code in the ground state: 0.14 eV, indirect, from the zone-boundary point k = (1, 0, 0) to a point near k = (0.5, 0.5, 0.26)."]}, "run_times": {"this_calculation": ["VASP, LAK ground state and band-edge search (8 atoms, 5×5×5 k-mesh): 2.4 min on 16 vCPUs (Intel Xeon)."]}}